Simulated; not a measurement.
{"step": "Al(CH3)3Cl* + MoOCl2* → Al(CH3)2Cl* + MoO(CH3)Cl2*", "face": "Mo(110)", "about": "Part of a network of reactions for the thermal atomic layer deposition of Mo on itself. The slab was cut from the crystal at rev-vdW-DF2's lattice (a = 3.149 Å), and is 6.7 Å thick, with its lowest 50% of atoms held. In rev-vdW-DF2's tests of this slab with Cl, CO and an adatom, a finer k-mesh than the energies' moved an energy of adsorption by up to 0.03 eV (1.5%), a wider cell (where the site was the same) by 0.02 eV (0.8%), and more held layers by 0.02 eV (0.9%), where the percentages are of those energies' mean size. ", "method": "Plane-wave PAW DFT in our DFT code. rev-vdW-DF2 made the structures and vibrations, from starts that learned potentials proposed, and r²SCAN+rVV10, optB88-vdW and RPBE are single points on those structures. optB88-vdW is close kin to rev-vdW-DF2, so their agreement shows little, and RPBE has no dispersion, so it binds large fragments too weakly. A star marks what is adsorbed. Each fragment is alone in its cell on a clean face, where a film that grows is crowded and rough. Energies are electronic, with no zero-point energy unless they say so. The slab is Mo64, with its lowest 32 atoms held, in a cell of 1.12 nm² by 25 Å, with a dipole correction. Its k-mesh is 2×2 shifted for structures and 3×3 for energies, which are extrapolated from a Gaussian smearing of 0.2 eV. Each energy had a search for lower electronic states. rev-vdW-DF2's also tested for a magnet, and the other methods have spin only where it found one. Wavenumbers are with the slab held still, so by the reduced mass the stretch of a bond to one of its atoms is too low, by up to about half where that atom is much the lighter. Reactants and products are each at their lowest found, and apart, from runs that aren't among those timed here. For a metal complex that any cycle doses, a whole silane, H2, O2, O3 and N2O, that is only among the forms in which it lands from the gas. Atoms count as bonded within 1.22 times the sum of their covalent radii plus 0.1 Å, and hollows of different stacking aren't told apart.", "search": "The learned potential PET-MAD began 36 scans and 80 guesses with the bonds half made, and refined the lowest. Another learned potential climbed from 32 copies of the lowest tops. DFT tried 2 of the lowest paths, and a lower one may exist. Moves between sites and conformers are taken to be faster than the step. One calculator jumped between all these structures, which is the likely cause of any warning on its trajectory's energy.", "known_errors": ["Against 15 barriers of small molecules on Ru, Rh, Ir and NiAl, derived from measurements (three are those of functionals that match molecular beams, one of them RPBE), the mean absolute error was 0.41 eV (46% of the mean size) in rev-vdW-DF2, 0.50 (55%) in r²SCAN+rVV10, 0.35 (39%) in optB88-vdW and 0.16 (18%) in RPBE. On average rev-vdW-DF2 put the 7 from the gas 0.56 eV (77%) too low, the 5 splittings on the surface 0.29 eV (31%) too low and the 3 recombinations 0.28 eV (22%) too high. In rev-vdW-DF2, 29 differences between them of over 0.2 eV (0.87 on average) were 58% off, and 86% had the right sign. So rev-vdW-DF2 missed our pass mark (0.2 eV and 25%, with differences under 50% off and 85% right in sign). RPBE met it. Trends between faces are barely tested. No measured case had a halogen, a precursor or a large ligand, or was on Mo or a silicide.", "In all 26 whole reactions that were checked against tabulated enthalpies (of metal halides, carbonyls and RuO₄), all four methods put the way from the gaseous precursor to the film too far uphill, by a mean 1.6 to 1.9 eV a molecule (47% to 57% of the mean size). Their spread doesn't show this error, and how it's shared among the steps is unknown.", "A random 162 steps were searched again on PET-MAD alone, about three times as hard and from another seed. In rev-vdW-DF2 its top was over 0.1 eV lower (about 14% of a typical barrier) in 24, and that much higher in 11. Only 10 of the lower ones were converged saddles that lead to the products, and those were at most 0.5 eV lower.", "As a test of the program alone, VASP made r²SCAN+rVV10 single points on the same structures for 1099 steps of smaller fragments without spin. Its barriers differed from our DFT code's by a mean 0.004 eV (0.6% of their mean size), and by at most 0.03."], "outcome": "On the lowest proposed path DFT couldn't converge this step's saddle, so the barrier is only an estimate, which may be too high or too low. The top is no stationary point: DFT relaxed it with its reacting coordinates held where PET-MAD's path was highest, and with springs on any other bond within the adsorbate that was about to part. ", "reaction_energy_eV": {"rev-vdW-DF2": -0.9, "r²SCAN+rVV10": -1.01, "optB88-vdW": -0.73, "RPBE": -0.51, "range": "0.50 eV, 63% of their mean size (0.28 eV without RPBE)", "signs": "agree"}, "in_rev-vdW-DF2": {"apart": {"Al(CH3)3Cl*": "C to 1 Mo; Cl to 3 Mo", "MoOCl2*": "Mo to 4 Mo; Cl to 1 Mo (×2); O to 3 Mo", "Al(CH3)2Cl*": "Al to 3 Mo; Cl to 1 Mo", "MoO(CH3)Cl2*": "Mo to 4 Mo; C to 1 Mo; H to 1 Mo; Cl to 1 Mo; Cl to 3 Mo; O to 1 Mo"}, "at_the_top": {"bonds_to_the_slab_Å": {"Al1–Mo(s)": [2.61, 2.79, 3.08], "C6–Mo(s)": [2.3, 2.46], "H9–Mo(s)": [1.99], "C10–Mo(s)": [2.62, 2.63], "Cl14–Mo(s)": [2.57, 2.75], "Mo15–Mo(s)": [2.37, 2.66, 2.85], "Cl16–Mo(s)": [2.63, 2.83], "Cl17–Mo(s)": [2.62, 2.69], "O18–Mo(s)": [2.08, 2.11, 2.3]}, "own_bonds_Å": {"Al1–C2": 1.98, "Al1–C6": 2.42, "C6–H9": 1.17, "Al1–C10": 2.19, "C10–H13": 1.14, "Al1–Cl14": 2.46, "Mo15–Cl16": 2.48, "Mo15–Cl17": 2.46, "Mo15–O18": 2.12}, "bader_charge_e": -2.41, "bader_charges_e": {"Al1": 1.86, "C2": -0.69, "C6": -0.57, "C10": -0.71, "Cl14": -0.72, "Mo15": 0.73, "Cl16": -0.62, "Cl17": -0.61, "O18": -1.1}, "work_function_eV": {"clean": 4.84, "with_it": 4.2}, "d_band_centre_of_the_bonded_atoms_when_clean_eV": -0.21, "largest_move_of_a_slab_atom_Å": 0.19, "structure_Å": "Al1 0.00 0.00 2.30; C2 -0.70 -0.13 4.14; H3 0.12 -0.16 4.88; H4 -1.31 0.76 4.37; H5 -1.33 -1.01 4.31; C6 0.00 -2.41 2.04; H7 0.80 -2.26 2.79; H8 -0.97 -2.36 2.57; H9 -0.03 -3.57 1.94; C10 0.33 2.17 2.23; H11 -0.61 2.75 2.30; H12 0.59 1.85 3.26; H13 1.20 2.85 1.96; Cl14 2.46 -0.07 2.36; Mo15 0.95 5.22 1.94; Cl16 -1.50 5.20 2.33; Cl17 3.37 5.18 2.35; O18 1.30 7.24 1.41; Mo(s) 1.71 1.37 0.14; Mo(s) -0.13 -1.29 0.03; Mo(s) -0.97 1.40 0.09; Mo(s) -2.76 6.54 0.17; Mo(s) 2.64 -1.11 0.02; Mo(s) 0.89 3.95 -0.06; Mo(s) -0.16 6.68 0.00; Mo(s) 2.72 6.49 0.09; Mo(s) -1.90 4.00 0.02; Mo(s) 3.68 3.92 0.08; Mo(s) 1.76 9.06 0.07"}}, "doubts": ["Some of these results are doubtful; see the notes after them."], "notes_on_the_results": {"doubts": ["Al(CH3)3Cl* has a pose 1.23 eV lower in rev-vdW-DF2 that counts as broken, though its Al–C distance is only 2.76 Å, so its energy depends on where a bond is taken to end."]}, "run_times": ["a search for a fragment's poses with the learned potential PET-MAD (78 atoms): 819 s on 16 vCPUs (Intel Xeon).", "a search for a step's saddles with the learned potential PET-MAD (82 atoms): 2,905 s on 16 vCPUs (AMD EPYC).", "rev-vdW-DF2 search for a saddle and its ends in our DFT code, with the learned potential PET-MAD choosing the steps (82 atoms): 2,193 s on 16 vCPUs (Intel Xeon).", "rev-vdW-DF2 relaxation of a slab in our DFT code (64 atoms): 29 s on 16 vCPUs (AMD EPYC).", "rev-vdW-DF2 single point on a slab in our DFT code, with a search for lower electronic states, 3 runs (64 to 82 atoms): 20 to 441 s each on 16 vCPUs (AMD EPYC, Intel Xeon).", "r²SCAN+rVV10 single point on a slab in our DFT code, with a search for lower electronic states, 2 runs (64 to 82 atoms): 166 to 276 s each on 16 vCPUs (AMD EPYC).", "optB88-vdW single point on a slab in our DFT code, with a search for lower electronic states, 2 runs (64 to 82 atoms): 41 to 195 s each on 16 vCPUs (AMD EPYC, Intel Xeon).", "RPBE single point on a slab in our DFT code, with a search for lower electronic states, 2 runs (64 to 82 atoms): 45 to 87 s each on 16 vCPUs (AMD EPYC).", "searches for saddles and their ends with a learned potential, and not DFT (82 atoms): 34 s on one shared H100.", "rev-vdW-DF2 force constants of an adsorbate by finite differences in our DFT code, 3 runs (82 atoms): 480 to 1,414 s each on 16 vCPUs (AMD EPYC, Intel Xeon)."]}